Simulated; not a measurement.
{"formula": "Sr2ZrSnO6", "space_group": "P2_1/c", "property": "elastic stiffness", "method": {"name": "r²SCAN, from the stresses under strains of about 1% with the atoms relaxed, at 0 K", "program": "dft", "known_error": "In our tests of r²SCAN on semiconductors and insulators without moments, the bulk modulus was typically 6% from the measured one (167 crystals), and the shear modulus 4%, mostly too high (57)."}, "notes": ["The constants are the independent ones, in Voigt's notation, with x along a and y in the plane of a and b.", "The first three moduli are a polycrystal's, as Hill's means of Reuss's and Voigt's bounds, and they give the sound speeds and the Debye temperature. The hydrostatic bulk modulus is a single crystal's, in the limit of zero pressure. The minimum conductivity is Cahill's estimate of what vibrations alone would carry in the same solid fully disordered, at high temperature, and isn't the crystal's.", "An elastically stable crystal can still have unstable vibrations.", "The values leave out spin–orbit coupling.", "The remaining notes are on the crystal's structure and ground state.", "The gap in r²SCAN is typically 20 to 30% too narrow, by our tests."], "values": {"bulk_modulus_GPa": 163, "shear_modulus_GPa": 88.6, "young_modulus_GPa": 225, "poisson_ratio": 0.27, "elastically_stable": true, "elastic_constants_GPa": {"C11": 273, "C12": 114, "C13": 108, "C22": 273, "C23": 93.8, "C33": 287, "C44": 93.6, "C55": 87.8, "C66": 90.1, "C15": -0.6, "C25": 0.2, "C35": 0.4, "C46": 0.8}, "density_g_per_cm3": 5.89, "hydrostatic_bulk_modulus_GPa": 163, "bulk_modulus_bounds_GPa": [163, 163], "shear_modulus_bounds_GPa": [88.4, 88.8], "universal_anisotropy_index": 0.03, "bulk_over_shear_modulus": 1.84, "young_moduli_along_x_y_z_GPa": [207, 216, 234], "linear_compressibilities_along_x_y_z_per_TPa": [1.96, 2.14, 2.05], "longitudinal_sound_speed_km_per_s": 6.91, "transverse_sound_speed_km_per_s": 3.88, "mean_sound_speed_km_per_s": 4.32, "debye_temperature_K": 539, "minimum_lattice_thermal_conductivity_W_per_m_K": 1.4}, "structure": {"cell": {"a": 5.761, "b": 5.783, "c": 9.977, "beta": 125.22}, "sites": [["Sr", "4e", 0.2561, 0.026, 0.7504], ["Zr", "2a", 0, 0, 0], ["Sn", "2d", 0.5, 0, 0.5], ["O", "4e", 0.1842, 0.014, 0.2517], ["O", "4e", 0.256, 0.7172, 0.0357], ["O", "4e", 0.3188, 0.22, 0.0352]], "relaxed_in": "r²SCAN", "starting_structure": "a calculated one from the Alexandria database"}, "ground_state": {"method": "r²SCAN", "program": "dft", "energy_above_hull_meV_per_atom": 0, "magnetic_order": "none"}, "run_times": {"this_property": ["r²SCAN relaxation in a fixed cell for the elastic constants, 9 runs (20 atoms, 72 k-points): from 8 s (2 steps) to 27 s (5 steps) on 16 vCPUs, summing to 2.9 min."]}}